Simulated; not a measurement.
{"formula": "Ga2O3", "space_group": "C2/m", "property": "surface energy and band edges", "of": {"face": "(1 0 0)", "termination": "O, with GaO at 0.14 Å beneath it as cut"}, "method": {"name": "r²SCAN on a slab, with HSE06 for the band edges that are marked so", "program": "dft", "known_error": "In our tests on ten faces, ionisation energies were on average 0.4 eV off in HSE06 and 0.8 in r²SCAN, and up to 1.1 and 1.7 too low (MgO), and seven faces' affinities 0.3 and 0.4 eV off on average, and up to 0.9 and 1.2; the surface energy is untested."}, "notes": ["The cut breaks 11.3 Ga–O (2.01 Å) bonds per nm², for the two new faces together.", "The slab is bare and stoichiometric. A learned potential (PET-OMat) chose its cut and starting positions, from which r²SCAN relaxed it, with its middle held. A reconstruction may have been missed.", "The remaining notes are on the crystal's structure and ground state.", "The gap in r²SCAN is typically 20 to 30% too narrow, by our tests."], "values": {"surface_energy_J_per_m2": 0.68, "ionisation_energy_eV": 7.29, "electron_affinity_eV": 4.27, "ionisation_energy_hse06_eV": 8.07, "electron_affinity_hse06_eV": 3.89, "gap_at_face_eV": 3.02, "tensile_surface_stress_averaged_over_directions_N_per_m": 2.8, "outer_atoms_move_out_from_slab_middle_A": {"O": -0.03}}, "measured": ["The measured electron affinity is 4 eV, on the (100) face, by photoemission spectroscopy, on a single crystal (Mohamed et al., Applied Physics Letters, 2012). In this crystal's measurements the axes have been renamed where needed, so that a, b and c should be those of about 12.21, 3.04 and 5.80 Å. The papers and the calculated cell may name them otherwise.", "A measured value depends on the face, and on how clean and flat the surface was.", "Measured: electron affinity 4 eV (single crystal, (100) face, photoemission spectroscopy)."], "structure": {"cell": {"a": 12.257, "b": 3.039, "c": 5.808, "beta": 103.8}, "sites": [["Ga", "4i", 0.0905, 0, 0.2948], ["Ga", "4i", 0.3413, 0, 0.1855], ["O", "4i", 0.1642, 0, 0.6091], ["O", "4i", 0.1733, 0, 0.0635], ["O", "4i", 0.4963, 0, 0.7562]], "relaxed_in": "r²SCAN", "starting_structure": "a measured one from the Crystallography Open Database", "slab": {"atoms": 40, "thickness_A": 23.8, "surface_cell": {"a": 3.04, "b": 5.81, "gamma": 90.0}}}, "ground_state": {"method": "r²SCAN", "program": "dft", "energy_above_hull_meV_per_atom": 0, "magnetic_order": "none"}, "run_times": {"this_property": ["The learned potential PET-OMat, screening and relaxations of candidate slabs, 3 runs (at most 128 atoms): from 53 s (1 face) to 5.7 min (15 faces) on 16 vCPUs (AMD EPYC), summing to 7.8 min.", "r²SCAN relaxation in a fixed cell, 8 runs (18 k-points, cell with vacuum): from 14 s (30 atoms, 3 steps) to 91 s (40 atoms, 5 steps) on 16 vCPUs, summing to 6.6 min.", "r²SCAN single point, 9 runs: from 5 s (10 atoms, 140 k-points) to 42 s (30 atoms, 28 k-points, cell with vacuum) on 4 vCPUs, summing to 2.9 min.", "r²SCAN single point, 6 runs (cell with vacuum): from 7 s (30 atoms, 21 k-points) to 21 s (50 atoms, 21 k-points) on 16 vCPUs (AMD EPYC), summing to 78 s.", "r²SCAN single point with band energies, 4 runs (cell with vacuum): from 35 s (40 atoms, 28 k-points, bands at 38 k-points) to 49 s (50 atoms, 21 k-points, bands at 38 k-points) on 16 vCPUs (AMD EPYC), summing to 2.7 min.", "r²SCAN single point with band energies, 2 runs (10 atoms, bands at 1 k-point): 3 s (80 k-points) and 7 s (72 k-points) on 4 vCPUs.", "HSE06 single point with band energies (10 atoms, 72 k-points, bands at 2 k-points): 51 s on 16 vCPUs (Intel Xeon).", "HSE06 single point, 4 runs (30 atoms, cell with vacuum): from 84 s (8 k-points) to 2.5 min (12 k-points) on 16 vCPUs, summing to 7.4 min.", "Together these used 7.3 vCPU-hours.", "These runs were for 4 cuts of its faces together."]}}